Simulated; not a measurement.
{"formula": "Mg5Al7O16", "space_group": "P2/m", "property": "a calculation that gave no result", "of": {"calculation": "the phonons' Boltzmann equation", "settings": {"functional": "r2SCAN", "temperature": 300, "grain": 100}}, "method": {"name": "the phonons' Boltzmann equation, for the crystal as relaxed in r²SCAN", "program": "dft"}, "notes": ["The remaining notes are on the crystal's structure and ground state.", "Without a U, r²SCAN can turn an insulating oxide or halide with moments into a metal.", "r²SCAN can give a metal moments that are too large, or that the real one lacks, and can choose the wrong order."], "caution": "The crystal's structure or ground state is in some doubt; see the notes after the results.", "structure": {"cell": {"a": 5.748, "b": 5.74, "c": 8.161, "beta": 90.94}, "sites": [["Mg", "1a", 0, 0, 0], ["Mg", "2m", 0.2464, 0, 0.3772], ["Mg", "2n", 0.2482, 0.5, 0.1261], ["Al", "1d", 0.5, 0, 0], ["Al", "1f", 0, 0.5, 0.5], ["Al", "1h", 0.5, 0.5, 0.5], ["Al", "4o", 0.257, 0.2504, 0.7473], ["O", "2m", 0.0419, 0, 0.7507], ["O", "2m", 0.4818, 0, 0.7629], ["O", "2n", 0.0305, 0.5, 0.7357], ["O", "2n", 0.4777, 0.5, 0.7313], ["O", "4o", 0.2504, 0.2789, 0.5126], ["O", "4o", 0.2671, 0.2333, 0.9795]], "relaxed_in": "r²SCAN", "starting_structure": "a calculated one from the Materials Project"}, "ground_state": {"method": "r²SCAN", "program": "dft", "energy_above_hull_meV_per_atom": 56, "magnetic_order": "ferromagnetic", "kind_of_order_is_decided_in_this_method": false}, "notes_on_the_results": {"notes": ["The conductivity isn't settled, since in 2 of the first 2 pairs of displaced supercells the electrons settled with other magnetic moments than the crystal's at rest. The supercells have other k-points and another smearing than the ground state, which can change a metal's moments too.", "The remaining notes are on the crystal's structure and ground state.", "The magnetic order is undecided, since no order with opposed spins was tried.", "The ground state's Fermi level lies about 0.2 eV below a gap of about 5.8 eV, with 1 hole between them for every 28 atoms. A functional without exact exchange, or a high symmetry, can spread out a carrier that the real crystal traps."]}, "run_times": {"this_calculation": ["Drawing of randomly displaced supercells: 3 s on 4 vCPUs (Intel Xeon).", "r²SCAN single point, 4 runs (spin-polarised): from 49 s (84 atoms, 3×3×3 k-mesh) to 2.5 min (140 atoms, 18 k-points) on 16 vCPUs (AMD EPYC), summing to 6.6 min.", "Together these used 1.8 vCPU-hours."]}}